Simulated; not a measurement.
{"series": "the passivants of one N vacancy (at N92, a vacancy of N) in a stack of Al₂O₃ on Al₀.₂₅Ga₀.₇₅N(0001), by the passivant", "what_changes": "the passivant", "about": "These values are gathered from the members' own records, and the series may have further members that aren't given here. A pair of members is compared in the methods that have both. The methods disagree on it if two put it in opposite orders, each by more than any stated margin, and it's otherwise too close to tell if one is within that margin. Signs are counted likewise. A percentage is null where the mean size is within the margin. Agreement between methods doesn't show that they're right.", "quantities": [{"quantity": "the binding energy against the free atoms or radicals, in eV, with the Fermi level at mid-gap in Al₀.₂₅Ga₀.₇₅N", "methods_and_checks": ["Plane-wave PAW DFT, with waves that fade out about a cutoff of 510 eV and end at 561, the one k-point (¼, ¼, ¼) and 0.01 eV of Gaussian smearing. The meta-GGA r²SCAN and the screened hybrid HSE06 each relaxed all the atoms, at a fixed lattice. The learned potential PET-MAD proposed the forms. Each defect is in its lowest held charge, and a group such as OH is whole unless a note says otherwise. A layer's band edges are calculated apart, in the same functional on a k-mesh, and lined up by the potential at its inner atoms. They are the bulk material's, and lack a thin layer's confinement, though a monolayer's are those of the lone sheet. A crystal's have r²SCAN's shift from spin–orbit coupling, which nothing else has, and a glass's lie in the tails of its bands. Against 10 measured activation energies of H₂'s reaction with dangling bonds and of the H's loss, with zero-point terms, HSE06 was 0.35 eV off on average (16% of their size). That missed our marks, but beat predicting no change between like cases. The others' mean misses were: HISS 0.36 eV (17%), r²SCAN 0.39 eV (18%). At the Si and Ge of a channel, its barriers counted from H₂ in the gas were on average 0.33 eV too low (21%), and its energies to free an H atom 0.48 eV too high (18%). Some of the measured barriers count from H₂ dissolved in the oxide, which could move that first error by 0.1 eV (6%) either way. Those are all in Si, SiGe, SiC or SiO₂, and no other material's, passivant's or step's energy was checked. r²SCAN's anharmonic X–H stretches were on average 2.6% from 12 measured ones, some of them on free surfaces. That failed our check, as it did no better between like cases than predicting no change. Against 10 measured levels of dangling bonds at Si and SiC under SiO₂, HSE06 was 0.58 eV off on average (28% of the gap). That failed our check, as it did no better between like cases than predicting no change. On Si its +1/0 levels were on average 0.31 eV too low (28%), and its 0/−1 levels 0.13 eV too high (12%). On SiC those of a C adatom over a second-layer C, which may not be the measured centre, were 2.01 eV too high (62%). On the hollow site, which was tried afterwards, its +1/0 level was 0.43 eV too low (13%), and its 0/−1 level 0.92 eV too high (28%). Against 46 measured levels of main-group defects in bulk crystals, placed in the middle of such stacks' channels, HSE06 gave a value for 43, and was 0.13 eV off on average (7% of the gap). That missed our marks, but beat predicting no change between like cases. Against 24 measured levels of transition metals placed likewise, HSE06 was 0.18 eV off on average (13% of the gap). That passed our check. Against 9 measured levels in insulators, which are less surely assigned, HSE06 gave a value for 7, and was 0.54 eV off on average (8% of the insulator's calculated gap), mostly too low. That missed our marks, but beat predicting no change between like cases. Against 36 measured valence offsets at insulators, HSE06 was 0.73 eV off on average (36% of their size), mostly too low. That missed our marks, but beat predicting no change between like cases. HSE06's isotropic hyperfine couplings were a median of 22% from 9 measured ones. That missed our marks, but beat predicting no change between like cases. For Al₂O₃ on Al₀.₂₅Ga₀.₇₅N(0001), the HSE06 barrier for holes from Al₀.₂₅Ga₀.₇₅N into amorphous Al₂O₃, at its (0001) face, is 0.77 eV (77%) under the median of 2 laboratories' measurements. For Al₂O₃ on Al₀.₂₅Ga₀.₇₅N(0001), the HSE06 barrier for electrons from Al₀.₂₅Ga₀.₇₅N into amorphous Al₂O₃, at its (0001) face, is 0.64 eV (30%) under one laboratory's measurement. On Al₂O₃ on Al₀.₂₅Ga₀.₇₅N(0001): The disorder of so small a cell leaves a built-in field of about 0.6 V/nm in the film, in HSE06, which shifts its levels with depth. The Al₂O₃ has partly ordered, following the crystal, with its O in five planes, so it is no true glass, though its band edges are taken as the glass's."], "members": [{"member": "F", "note": "At mid-gap HSE06 has the charge +1 when bare, and +2 with the passivant.", "HSE06": 5.6, "HISS": 5.88, "r²SCAN": 5.74}, {"member": "H", "note": "At mid-gap HSE06 has the charge +1 when bare, and +2 with the passivant. In HSE06's charge +4 the passivant has left the vacancy's neighbours, and bonds only to N103. That charge's energies and levels are those of the open vacancy with the passivant beside it. In HSE06's charge +3 the passivant has left the vacancy's neighbours, and bonds only to N103. That charge's energies and levels are those of the open vacancy with the passivant beside it. In HSE06's charge +2 the passivant is beyond a covalent bond's length from every atom of the stack. With the passivant: In HSE06 these atoms have left their sites in the clean stack, by up to 1.7 Å: in charge 0, −1 and −2, H286. The energies and levels of such a charge include that rearrangement.", "HSE06": 2.24, "HISS": 2.36, "r²SCAN": 2.18}], "agreement": {"margin": 0.05, "all methods": {"on_each_member's_sign": {"agree": 2, "disagree": 0}, "on_each_pair's_order": {"agree": 1, "disagree": 0}}, "HISS against HSE06": {"on_each_member's_sign": {"agree": 2, "disagree": 0}, "on_each_pair's_order": {"agree": 1, "disagree": 0}, "mean_difference": 0.2, "mean_absolute_difference_as_percent_of_the_mean_size": 5.1, "mean_absolute_difference_in_changes_between_members_as_percent_of_their_mean_size": 4.8}, "r²SCAN against HSE06": {"on_each_member's_sign": {"agree": 2, "disagree": 0}, "on_each_pair's_order": {"agree": 1, "disagree": 0}, "mean_difference": 0.04, "mean_absolute_difference_as_percent_of_the_mean_size": 2.6, "mean_absolute_difference_in_changes_between_members_as_percent_of_their_mean_size": 6.0}}}, {"quantity": "the energy that passivation takes up, in eV, with atoms exchanged with their elements and the Fermi level at mid-gap in Al₀.₂₅Ga₀.₇₅N", "methods_and_checks": ["Plane-wave PAW DFT, with waves that fade out about a cutoff of 510 eV and end at 561, the one k-point (¼, ¼, ¼) and 0.01 eV of Gaussian smearing. The meta-GGA r²SCAN and the screened hybrid HSE06 each relaxed all the atoms, at a fixed lattice. The learned potential PET-MAD proposed the forms. Each defect is in its lowest held charge, and a group such as OH is whole unless a note says otherwise. A layer's band edges are calculated apart, in the same functional on a k-mesh, and lined up by the potential at its inner atoms. They are the bulk material's, and lack a thin layer's confinement, though a monolayer's are those of the lone sheet. A crystal's have r²SCAN's shift from spin–orbit coupling, which nothing else has, and a glass's lie in the tails of its bands. Against 10 measured activation energies of H₂'s reaction with dangling bonds and of the H's loss, with zero-point terms, HSE06 was 0.35 eV off on average (16% of their size). That missed our marks, but beat predicting no change between like cases. The others' mean misses were: HISS 0.36 eV (17%), r²SCAN 0.39 eV (18%). At the Si and Ge of a channel, its barriers counted from H₂ in the gas were on average 0.33 eV too low (21%), and its energies to free an H atom 0.48 eV too high (18%). Some of the measured barriers count from H₂ dissolved in the oxide, which could move that first error by 0.1 eV (6%) either way. Those are all in Si, SiGe, SiC or SiO₂, and no other material's, passivant's or step's energy was checked. r²SCAN's anharmonic X–H stretches were on average 2.6% from 12 measured ones, some of them on free surfaces. That failed our check, as it did no better between like cases than predicting no change. Against 10 measured levels of dangling bonds at Si and SiC under SiO₂, HSE06 was 0.58 eV off on average (28% of the gap). That failed our check, as it did no better between like cases than predicting no change. On Si its +1/0 levels were on average 0.31 eV too low (28%), and its 0/−1 levels 0.13 eV too high (12%). On SiC those of a C adatom over a second-layer C, which may not be the measured centre, were 2.01 eV too high (62%). On the hollow site, which was tried afterwards, its +1/0 level was 0.43 eV too low (13%), and its 0/−1 level 0.92 eV too high (28%). Against 46 measured levels of main-group defects in bulk crystals, placed in the middle of such stacks' channels, HSE06 gave a value for 43, and was 0.13 eV off on average (7% of the gap). That missed our marks, but beat predicting no change between like cases. Against 24 measured levels of transition metals placed likewise, HSE06 was 0.18 eV off on average (13% of the gap). That passed our check. Against 9 measured levels in insulators, which are less surely assigned, HSE06 gave a value for 7, and was 0.54 eV off on average (8% of the insulator's calculated gap), mostly too low. That missed our marks, but beat predicting no change between like cases. Against 36 measured valence offsets at insulators, HSE06 was 0.73 eV off on average (36% of their size), mostly too low. That missed our marks, but beat predicting no change between like cases. HSE06's isotropic hyperfine couplings were a median of 22% from 9 measured ones. That missed our marks, but beat predicting no change between like cases. For Al₂O₃ on Al₀.₂₅Ga₀.₇₅N(0001), the HSE06 barrier for holes from Al₀.₂₅Ga₀.₇₅N into amorphous Al₂O₃, at its (0001) face, is 0.77 eV (77%) under the median of 2 laboratories' measurements. For Al₂O₃ on Al₀.₂₅Ga₀.₇₅N(0001), the HSE06 barrier for electrons from Al₀.₂₅Ga₀.₇₅N into amorphous Al₂O₃, at its (0001) face, is 0.64 eV (30%) under one laboratory's measurement. On Al₂O₃ on Al₀.₂₅Ga₀.₇₅N(0001): The disorder of so small a cell leaves a built-in field of about 0.6 V/nm in the film, in HSE06, which shifts its levels with depth. The Al₂O₃ has partly ordered, following the crystal, with its O in five planes, so it is no true glass, though its band edges are taken as the glass's."], "members": [{"member": "F", "note": "At mid-gap HSE06 has the charge +1 when bare, and +2 with the passivant.", "HSE06": -4.82, "HISS": -5.23, "r²SCAN": -4.89}, {"member": "H", "note": "At mid-gap HSE06 has the charge +1 when bare, and +2 with the passivant. In HSE06's charge +4 the passivant has left the vacancy's neighbours, and bonds only to N103. That charge's energies and levels are those of the open vacancy with the passivant beside it. In HSE06's charge +3 the passivant has left the vacancy's neighbours, and bonds only to N103. That charge's energies and levels are those of the open vacancy with the passivant beside it. In HSE06's charge +2 the passivant is beyond a covalent bond's length from every atom of the stack. With the passivant: In HSE06 these atoms have left their sites in the clean stack, by up to 1.7 Å: in charge 0, −1 and −2, H286. The energies and levels of such a charge include that rearrangement.", "HSE06": 0.03, "HISS": -0.1, "r²SCAN": 0.15}], "agreement": {"margin": 0.05, "all methods": {"on_each_member's_sign": {"agree": 1, "disagree": 1}, "on_each_pair's_order": {"agree": 1, "disagree": 0}}, "HISS against HSE06": {"on_each_member's_sign": {"agree": 1, "disagree": 0, "too_close_to_tell": 1}, "on_each_pair's_order": {"agree": 1, "disagree": 0}, "mean_difference": -0.27, "mean_absolute_difference_as_percent_of_the_mean_size": 11.1, "mean_absolute_difference_in_changes_between_members_as_percent_of_their_mean_size": 5.8}, "r²SCAN against HSE06": {"on_each_member's_sign": {"agree": 1, "disagree": 0, "too_close_to_tell": 1}, "on_each_pair's_order": {"agree": 1, "disagree": 0}, "mean_difference": 0.025, "mean_absolute_difference_as_percent_of_the_mean_size": 3.9, "mean_absolute_difference_in_changes_between_members_as_percent_of_their_mean_size": 3.9}}}, {"quantity": "the level +2/+1 with the passivant, in eV over the valence edge of Al₀.₂₅Ga₀.₇₅N", "methods_and_checks": ["Plane-wave PAW DFT, with waves that fade out about a cutoff of 510 eV and end at 561, the one k-point (¼, ¼, ¼) and 0.01 eV of Gaussian smearing. The meta-GGA r²SCAN and the screened hybrid HSE06 each relaxed all the atoms, at a fixed lattice. The learned potential PET-MAD proposed the forms. Each defect is in its lowest held charge, and a group such as OH is whole unless a note says otherwise. A layer's band edges are calculated apart, in the same functional on a k-mesh, and lined up by the potential at its inner atoms. They are the bulk material's, and lack a thin layer's confinement, though a monolayer's are those of the lone sheet. A crystal's have r²SCAN's shift from spin–orbit coupling, which nothing else has, and a glass's lie in the tails of its bands. Against 10 measured activation energies of H₂'s reaction with dangling bonds and of the H's loss, with zero-point terms, HSE06 was 0.35 eV off on average (16% of their size). That missed our marks, but beat predicting no change between like cases. The others' mean misses were: HISS 0.36 eV (17%), r²SCAN 0.39 eV (18%). At the Si and Ge of a channel, its barriers counted from H₂ in the gas were on average 0.33 eV too low (21%), and its energies to free an H atom 0.48 eV too high (18%). Some of the measured barriers count from H₂ dissolved in the oxide, which could move that first error by 0.1 eV (6%) either way. Those are all in Si, SiGe, SiC or SiO₂, and no other material's, passivant's or step's energy was checked. r²SCAN's anharmonic X–H stretches were on average 2.6% from 12 measured ones, some of them on free surfaces. That failed our check, as it did no better between like cases than predicting no change. Against 10 measured levels of dangling bonds at Si and SiC under SiO₂, HSE06 was 0.58 eV off on average (28% of the gap). That failed our check, as it did no better between like cases than predicting no change. On Si its +1/0 levels were on average 0.31 eV too low (28%), and its 0/−1 levels 0.13 eV too high (12%). On SiC those of a C adatom over a second-layer C, which may not be the measured centre, were 2.01 eV too high (62%). On the hollow site, which was tried afterwards, its +1/0 level was 0.43 eV too low (13%), and its 0/−1 level 0.92 eV too high (28%). Against 46 measured levels of main-group defects in bulk crystals, placed in the middle of such stacks' channels, HSE06 gave a value for 43, and was 0.13 eV off on average (7% of the gap). That missed our marks, but beat predicting no change between like cases. Against 24 measured levels of transition metals placed likewise, HSE06 was 0.18 eV off on average (13% of the gap). That passed our check. Against 9 measured levels in insulators, which are less surely assigned, HSE06 gave a value for 7, and was 0.54 eV off on average (8% of the insulator's calculated gap), mostly too low. That missed our marks, but beat predicting no change between like cases. Against 36 measured valence offsets at insulators, HSE06 was 0.73 eV off on average (36% of their size), mostly too low. That missed our marks, but beat predicting no change between like cases. HSE06's isotropic hyperfine couplings were a median of 22% from 9 measured ones. That missed our marks, but beat predicting no change between like cases. For Al₂O₃ on Al₀.₂₅Ga₀.₇₅N(0001), the HSE06 barrier for holes from Al₀.₂₅Ga₀.₇₅N into amorphous Al₂O₃, at its (0001) face, is 0.77 eV (77%) under the median of 2 laboratories' measurements. For Al₂O₃ on Al₀.₂₅Ga₀.₇₅N(0001), the HSE06 barrier for electrons from Al₀.₂₅Ga₀.₇₅N into amorphous Al₂O₃, at its (0001) face, is 0.64 eV (30%) under one laboratory's measurement. On Al₂O₃ on Al₀.₂₅Ga₀.₇₅N(0001): The disorder of so small a cell leaves a built-in field of about 0.6 V/nm in the film, in HSE06, which shifts its levels with depth. The Al₂O₃ has partly ordered, following the crystal, with its O in five planes, so it is no true glass, though its band edges are taken as the glass's."], "members": [{"member": "F", "note": "In HSE06 these two charges are never the lowest together.", "HSE06": 2.78, "HISS": 3.29, "TASK": 2.62, "r²SCAN": 2.16}, {"member": "H", "note": "In HSE06 these two charges are never the lowest together. In HSE06's charge +4 the passivant has left the vacancy's neighbours, and bonds only to N103. That charge's energies and levels are those of the open vacancy with the passivant beside it. In HSE06's charge +3 the passivant has left the vacancy's neighbours, and bonds only to N103. That charge's energies and levels are those of the open vacancy with the passivant beside it. In HSE06's charge +2 the passivant is beyond a covalent bond's length from every atom of the stack. With the passivant: In HSE06 these atoms have left their sites in the clean stack, by up to 1.7 Å: in charge 0, −1 and −2, H286. The energies and levels of such a charge include that rearrangement.", "HSE06": 2.53, "HISS": 3.03, "TASK": 2.17, "r²SCAN": 1.89}], "agreement": {"margin": 0.05, "HISS against HSE06": {"on_each_member's_sign": {"agree": 2, "disagree": 0}, "on_each_pair's_order": {"agree": 1, "disagree": 0}, "mean_difference": 0.505, "mean_absolute_difference_as_percent_of_the_mean_size": 19.0, "mean_absolute_difference_in_changes_between_members_as_percent_of_their_mean_size": 4.0}, "TASK against HSE06": {"on_each_member's_sign": {"agree": 2, "disagree": 0}, "on_each_pair's_order": {"agree": 1, "disagree": 0}, "mean_difference": -0.26, "mean_absolute_difference_as_percent_of_the_mean_size": 9.8, "mean_absolute_difference_in_changes_between_members_as_percent_of_their_mean_size": 80.0}, "r²SCAN against HSE06": {"on_each_member's_sign": {"agree": 2, "disagree": 0}, "on_each_pair's_order": {"agree": 1, "disagree": 0}, "mean_difference": -0.63, "mean_absolute_difference_as_percent_of_the_mean_size": 23.7, "mean_absolute_difference_in_changes_between_members_as_percent_of_their_mean_size": 8.0}}}, {"quantity": "the level +2/0 with the passivant, in eV over the valence edge of Al₀.₂₅Ga₀.₇₅N", "methods_and_checks": ["Plane-wave PAW DFT, with waves that fade out about a cutoff of 510 eV and end at 561, the one k-point (¼, ¼, ¼) and 0.01 eV of Gaussian smearing. The meta-GGA r²SCAN and the screened hybrid HSE06 each relaxed all the atoms, at a fixed lattice. The learned potential PET-MAD proposed the forms. Each defect is in its lowest held charge, and a group such as OH is whole unless a note says otherwise. A layer's band edges are calculated apart, in the same functional on a k-mesh, and lined up by the potential at its inner atoms. They are the bulk material's, and lack a thin layer's confinement, though a monolayer's are those of the lone sheet. A crystal's have r²SCAN's shift from spin–orbit coupling, which nothing else has, and a glass's lie in the tails of its bands. Against 10 measured activation energies of H₂'s reaction with dangling bonds and of the H's loss, with zero-point terms, HSE06 was 0.35 eV off on average (16% of their size). That missed our marks, but beat predicting no change between like cases. The others' mean misses were: HISS 0.36 eV (17%), r²SCAN 0.39 eV (18%). At the Si and Ge of a channel, its barriers counted from H₂ in the gas were on average 0.33 eV too low (21%), and its energies to free an H atom 0.48 eV too high (18%). Some of the measured barriers count from H₂ dissolved in the oxide, which could move that first error by 0.1 eV (6%) either way. Those are all in Si, SiGe, SiC or SiO₂, and no other material's, passivant's or step's energy was checked. r²SCAN's anharmonic X–H stretches were on average 2.6% from 12 measured ones, some of them on free surfaces. That failed our check, as it did no better between like cases than predicting no change. Against 10 measured levels of dangling bonds at Si and SiC under SiO₂, HSE06 was 0.58 eV off on average (28% of the gap). That failed our check, as it did no better between like cases than predicting no change. On Si its +1/0 levels were on average 0.31 eV too low (28%), and its 0/−1 levels 0.13 eV too high (12%). On SiC those of a C adatom over a second-layer C, which may not be the measured centre, were 2.01 eV too high (62%). On the hollow site, which was tried afterwards, its +1/0 level was 0.43 eV too low (13%), and its 0/−1 level 0.92 eV too high (28%). Against 46 measured levels of main-group defects in bulk crystals, placed in the middle of such stacks' channels, HSE06 gave a value for 43, and was 0.13 eV off on average (7% of the gap). That missed our marks, but beat predicting no change between like cases. Against 24 measured levels of transition metals placed likewise, HSE06 was 0.18 eV off on average (13% of the gap). That passed our check. Against 9 measured levels in insulators, which are less surely assigned, HSE06 gave a value for 7, and was 0.54 eV off on average (8% of the insulator's calculated gap), mostly too low. That missed our marks, but beat predicting no change between like cases. Against 36 measured valence offsets at insulators, HSE06 was 0.73 eV off on average (36% of their size), mostly too low. That missed our marks, but beat predicting no change between like cases. HSE06's isotropic hyperfine couplings were a median of 22% from 9 measured ones. That missed our marks, but beat predicting no change between like cases. For Al₂O₃ on Al₀.₂₅Ga₀.₇₅N(0001), the HSE06 barrier for holes from Al₀.₂₅Ga₀.₇₅N into amorphous Al₂O₃, at its (0001) face, is 0.77 eV (77%) under the median of 2 laboratories' measurements. For Al₂O₃ on Al₀.₂₅Ga₀.₇₅N(0001), the HSE06 barrier for electrons from Al₀.₂₅Ga₀.₇₅N into amorphous Al₂O₃, at its (0001) face, is 0.64 eV (30%) under one laboratory's measurement. On Al₂O₃ on Al₀.₂₅Ga₀.₇₅N(0001): The disorder of so small a cell leaves a built-in field of about 0.6 V/nm in the film, in HSE06, which shifts its levels with depth. The Al₂O₃ has partly ordered, following the crystal, with its O in five planes, so it is no true glass, though its band edges are taken as the glass's."], "members": [{"member": "F", "HSE06": 2.5, "HISS": 2.98, "TASK": 2.25, "r²SCAN": 1.91}, {"member": "H", "note": "In HSE06's charge +4 the passivant has left the vacancy's neighbours, and bonds only to N103. That charge's energies and levels are those of the open vacancy with the passivant beside it. In HSE06's charge +3 the passivant has left the vacancy's neighbours, and bonds only to N103. That charge's energies and levels are those of the open vacancy with the passivant beside it. In HSE06's charge +2 the passivant is beyond a covalent bond's length from every atom of the stack. With the passivant: In HSE06 these atoms have left their sites in the clean stack, by up to 1.7 Å: in charge 0, −1 and −2, H286. The energies and levels of such a charge include that rearrangement.", "HSE06": 2.25, "HISS": 2.74, "TASK": 1.84, "r²SCAN": 1.66}], "agreement": {"margin": 0.05, "HISS against HSE06": {"on_each_member's_sign": {"agree": 2, "disagree": 0}, "on_each_pair's_order": {"agree": 1, "disagree": 0}, "mean_difference": 0.485, "mean_absolute_difference_as_percent_of_the_mean_size": 20.4, "mean_absolute_difference_in_changes_between_members_as_percent_of_their_mean_size": 4.0}, "TASK against HSE06": {"on_each_member's_sign": {"agree": 2, "disagree": 0}, "on_each_pair's_order": {"agree": 1, "disagree": 0}, "mean_difference": -0.33, "mean_absolute_difference_as_percent_of_the_mean_size": 13.9, "mean_absolute_difference_in_changes_between_members_as_percent_of_their_mean_size": 64.0}, "r²SCAN against HSE06": {"on_each_member's_sign": {"agree": 2, "disagree": 0}, "on_each_pair's_order": {"agree": 1, "disagree": 0}, "mean_difference": -0.59, "mean_absolute_difference_as_percent_of_the_mean_size": 24.8, "mean_absolute_difference_in_changes_between_members_as_percent_of_their_mean_size": 0.0}}}, {"quantity": "the level +1/0 with the passivant, in eV over the valence edge of Al₀.₂₅Ga₀.₇₅N", "methods_and_checks": ["Plane-wave PAW DFT, with waves that fade out about a cutoff of 510 eV and end at 561, the one k-point (¼, ¼, ¼) and 0.01 eV of Gaussian smearing. The meta-GGA r²SCAN and the screened hybrid HSE06 each relaxed all the atoms, at a fixed lattice. The learned potential PET-MAD proposed the forms. Each defect is in its lowest held charge, and a group such as OH is whole unless a note says otherwise. A layer's band edges are calculated apart, in the same functional on a k-mesh, and lined up by the potential at its inner atoms. They are the bulk material's, and lack a thin layer's confinement, though a monolayer's are those of the lone sheet. A crystal's have r²SCAN's shift from spin–orbit coupling, which nothing else has, and a glass's lie in the tails of its bands. Against 10 measured activation energies of H₂'s reaction with dangling bonds and of the H's loss, with zero-point terms, HSE06 was 0.35 eV off on average (16% of their size). That missed our marks, but beat predicting no change between like cases. The others' mean misses were: HISS 0.36 eV (17%), r²SCAN 0.39 eV (18%). At the Si and Ge of a channel, its barriers counted from H₂ in the gas were on average 0.33 eV too low (21%), and its energies to free an H atom 0.48 eV too high (18%). Some of the measured barriers count from H₂ dissolved in the oxide, which could move that first error by 0.1 eV (6%) either way. Those are all in Si, SiGe, SiC or SiO₂, and no other material's, passivant's or step's energy was checked. r²SCAN's anharmonic X–H stretches were on average 2.6% from 12 measured ones, some of them on free surfaces. That failed our check, as it did no better between like cases than predicting no change. Against 10 measured levels of dangling bonds at Si and SiC under SiO₂, HSE06 was 0.58 eV off on average (28% of the gap). That failed our check, as it did no better between like cases than predicting no change. On Si its +1/0 levels were on average 0.31 eV too low (28%), and its 0/−1 levels 0.13 eV too high (12%). On SiC those of a C adatom over a second-layer C, which may not be the measured centre, were 2.01 eV too high (62%). On the hollow site, which was tried afterwards, its +1/0 level was 0.43 eV too low (13%), and its 0/−1 level 0.92 eV too high (28%). Against 46 measured levels of main-group defects in bulk crystals, placed in the middle of such stacks' channels, HSE06 gave a value for 43, and was 0.13 eV off on average (7% of the gap). That missed our marks, but beat predicting no change between like cases. Against 24 measured levels of transition metals placed likewise, HSE06 was 0.18 eV off on average (13% of the gap). That passed our check. Against 9 measured levels in insulators, which are less surely assigned, HSE06 gave a value for 7, and was 0.54 eV off on average (8% of the insulator's calculated gap), mostly too low. That missed our marks, but beat predicting no change between like cases. Against 36 measured valence offsets at insulators, HSE06 was 0.73 eV off on average (36% of their size), mostly too low. That missed our marks, but beat predicting no change between like cases. HSE06's isotropic hyperfine couplings were a median of 22% from 9 measured ones. That missed our marks, but beat predicting no change between like cases. For Al₂O₃ on Al₀.₂₅Ga₀.₇₅N(0001), the HSE06 barrier for holes from Al₀.₂₅Ga₀.₇₅N into amorphous Al₂O₃, at its (0001) face, is 0.77 eV (77%) under the median of 2 laboratories' measurements. For Al₂O₃ on Al₀.₂₅Ga₀.₇₅N(0001), the HSE06 barrier for electrons from Al₀.₂₅Ga₀.₇₅N into amorphous Al₂O₃, at its (0001) face, is 0.64 eV (30%) under one laboratory's measurement. On Al₂O₃ on Al₀.₂₅Ga₀.₇₅N(0001): The disorder of so small a cell leaves a built-in field of about 0.6 V/nm in the film, in HSE06, which shifts its levels with depth. The Al₂O₃ has partly ordered, following the crystal, with its O in five planes, so it is no true glass, though its band edges are taken as the glass's."], "members": [{"member": "F", "note": "In HSE06 these two charges are never the lowest together.", "HSE06": 2.22, "HISS": 2.68, "TASK": 1.87, "r²SCAN": 1.66}, {"member": "H", "note": "In HSE06 these two charges are never the lowest together. In HSE06's charge +4 the passivant has left the vacancy's neighbours, and bonds only to N103. That charge's energies and levels are those of the open vacancy with the passivant beside it. In HSE06's charge +3 the passivant has left the vacancy's neighbours, and bonds only to N103. That charge's energies and levels are those of the open vacancy with the passivant beside it. In HSE06's charge +2 the passivant is beyond a covalent bond's length from every atom of the stack. With the passivant: In HSE06 these atoms have left their sites in the clean stack, by up to 1.7 Å: in charge 0, −1 and −2, H286. The energies and levels of such a charge include that rearrangement.", "HSE06": 1.97, "HISS": 2.46, "TASK": 1.5, "r²SCAN": 1.43}], "agreement": {"margin": 0.05, "HISS against HSE06": {"on_each_member's_sign": {"agree": 2, "disagree": 0}, "on_each_pair's_order": {"agree": 1, "disagree": 0}, "mean_difference": 0.475, "mean_absolute_difference_as_percent_of_the_mean_size": 22.7, "mean_absolute_difference_in_changes_between_members_as_percent_of_their_mean_size": 12.0}, "TASK against HSE06": {"on_each_member's_sign": {"agree": 2, "disagree": 0}, "on_each_pair's_order": {"agree": 1, "disagree": 0}, "mean_difference": -0.41, "mean_absolute_difference_as_percent_of_the_mean_size": 19.6, "mean_absolute_difference_in_changes_between_members_as_percent_of_their_mean_size": 48.0}, "r²SCAN against HSE06": {"on_each_member's_sign": {"agree": 2, "disagree": 0}, "on_each_pair's_order": {"agree": 1, "disagree": 0}, "mean_difference": -0.55, "mean_absolute_difference_as_percent_of_the_mean_size": 26.3, "mean_absolute_difference_in_changes_between_members_as_percent_of_their_mean_size": 8.0}}}]}